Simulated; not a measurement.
{"formula": "CH3ON5", "space_group": "Cc", "property": "refractive index and optical absorption", "method": {"name": "r²SCAN+rVV10 by independent particles, moved to HSE06's gap, without excitons, local fields, phonons or spin–orbit coupling", "program": "dft", "known_error": "In our tests on three crystals of molecules or rare-gas atoms the refractive index was 6 to 9% too high, partly because their relaxed cells are denser than the measured ones."}, "notes": ["Local fields, which are strong in a molecule or a molecular ion, would lower the index most along its bonds, and can halve the birefringence, though they hardly changed a carbonate's.", "The onsets rest on HSE06's gap, which is too narrow in such crystals, and leave out excitons, which lower a real edge and so take back much of that error, or reverse it. In our two tests, that gap lay 0.3 and 0.4 eV above the measured edge of absorption.", "The remaining notes are on the crystal's structure and ground state.", "In a crystal of molecules, the gap in r²SCAN+rVV10 was typically 35 to 45% narrower than by G₀W₀ in our tests."], "structure": {"cell": {"a": 11.639, "b": 3.466, "c": 10.173, "beta": 114.91}, "sites": [["C", "4a", 0, 0.1078, 0], ["H", "4a", 0.0603, 0.185, 0.7118], ["H", "4a", 0.3226, 0.4792, 0.9811], ["H", "4a", 0.3316, 0.2551, 0.3383], ["O", "4a", 0.0396, 0.4294, 0.8175], ["N", "4a", 0.0761, 0.2548, 0.9424], ["N", "4a", 0.0796, 0.0332, 0.6287], ["N", "4a", 0.1982, 0.2048, 0.036], ["N", "4a", 0.2006, 0.0306, 0.1486], ["N", "4a", 0.3751, 0.3775, 0.4382]], "relaxed_in": "r²SCAN+rVV10", "starting_structure": "a calculated one from the Materials Cloud three-dimensional crystals database, as copied in the data set Massive Atomic Diversity"}, "values": {"refractive_index_at_long_wavelengths": 1.74, "electronic_permittivity": 3.03, "refractive_index_at_589_nm": 1.78, "refractive_index_at_589_nm_by_polarisation": {"along b": 1.58, "at 26° from a": 1.81, "at 51° from c": 1.93}, "birefringence_at_long_wavelengths": 0.319, "birefringence_at_589_nm": 0.354, "abbe_number": 26, "onset_of_direct_absorption_at_1_per_μm_eV": 4.5, "onset_above_band_gap_eV": 0.0, "onset_of_direct_absorption_at_10_per_μm_eV": 4.62, "direct_absorption_at_589_nm_per_μm": 0, "efficiency_of_an_ideal_solar_cell_0.5_μm_thick_by_direct_absorption_percent": 0.0}, "ground_state": {"method": "r²SCAN+rVV10", "program": "dft", "energy_above_hull_meV_per_atom": 419, "magnetic_order": "none"}, "notes_on_the_results": {"notes": ["Every transition is moved up by 1.05 eV, which makes the least direct gap 4.50 eV, as in HSE06. That is also its band gap.", "The transition across r²SCAN+rVV10's least direct gap, at Γ, is weak: its Kane energy 2|p|²/m is 0.43 eV, as a mean over polarisations. The first transition at that point whose mean Kane energy is 1 eV or more lies 2.08 eV higher.", "Some polarisation reaches 1 per μm at 4.50 eV, and at 4.71 eV all of them do, a spread of 0.21 eV. The first polarisation lies nearly perpendicular to the ab plane and the last at 10° from a, 84° apart.", "Up to 12 eV, the mean ε₂, smoothed by 0.1 eV, has 5 peaks, of which the lowest in energy and the most prominent are 4.3 at 5.0 eV, 5.9 at 6.6 eV, 3.8 at 8.4 eV and 1.9 at 9.5 eV."]}, "run_times": {"this_property": ["HSE06 single point with band energies (20 atoms, 36 k-points, bands at 4 k-points): 25 s on 16 vCPUs (Intel Xeon).", "r²SCAN+rVV10 single point with independent-particle optics (20 atoms, 120 k-points, 60-point k-mesh for the optics, 85 bands, k·p interpolation between the k-points): 16 s on 16 vCPUs (Intel Xeon).", "r²SCAN+rVV10 single point with independent-particle optics (20 atoms, 120 k-points, 1 k-point for the optics, 29 empty bands): 31 s on 16 vCPUs (Intel Xeon).", "Together these used 19 vCPU-minutes."]}}